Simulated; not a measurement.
{"formula": "Mg2ZrSn", "space_group": "P4/mmm", "property": "magnetic ground state among collinear orders", "method": {"name": "r²SCAN", "program": "dft", "known_error": "On metals with no moment on V to Ni or in an f shell in our tests, it told rightly whether a magnet has a net moment or is an antiferromagnet in 4 of 7, gave moments to 7 of 18 that have no magnetic order, and made weak magnets' moments several times too large. Its competing phases and elements may have used any of our builds. Put on one zero, their energies agreed within 0.13 meV per atom in nine of ten, but about one magnetic run in fifty ended in another state."}, "notes": ["The moments are spins alone, and a site's is that within a sphere whose radius is about 0.4 of its atom's shortest bond.", "The values with spin–orbit coupling rest on a further run, with no atom moved and the spins started along c. All the others leave it out."], "caution": "Some of these results are doubtful; see the notes after them.", "structure": {"cell": {"a": 4.339, "c": 4.51}, "sites": [["Mg", "2e", 0, 0.5, 0.5], ["Zr", "1a", 0, 0, 0], ["Sn", "1c", 0.5, 0.5, 0]], "relaxed_in": "r²SCAN", "starting_structure": "a calculated one from the Alexandria database"}, "values": {"magnetic_order": "antiferromagnetic", "kind_of_order_is_decided_in_this_method": false, "net_moment_μB_per_formula_unit": 0.0, "site_moments_μB": {"Zr": [0.21, -0.21]}, "with_spin_orbit": {"sizes_of_spin_moments_μB": {"Zr": 0.37}}, "without_it_on_the_same_k_points": {"sizes_of_spin_moments_μB": {"Zr": 0.37}}, "list_of_orders": [{"order": "the ground state's order (spins opposed in half of the Zr–Zr pairs at 4.34 Å)", "energy_meV_per_magnetic_atom": -1.2}, {"order": "no moments", "energy_meV_per_magnetic_atom": 0}]}, "ground_state": {"method": "r²SCAN", "program": "dft", "energy_above_hull_meV_per_atom": 18}, "notes_on_the_results": {"notes": ["By their coarse meshes of k-points, the list's energies can be several meV off.", "The magnetic order is undecided, since the lowest states are too close to rank with confidence. The values are for one of them. Spins are opposed in half of the Zr–Zr pairs at 4.34 Å and in all at 4.51 Å. The spins form alternating (101) layers, 3.1 Å apart. Only some starts reach its moments, and DFT often gives such a metal moments that the real one lacks, so this one's may not be real.", "This is the lowest state found from seven collinear starts. The list's distances and energies, per Zr, are from rougher runs with fewer k-points, on the structure relaxed from parallel spins. With the full k-points, and relaxed only where that promised a gain, this state lies 0.7 meV per Zr below the state without moments. Relaxing this order promised next to no gain, so its structure is the one to which the parallel start relaxed."]}}